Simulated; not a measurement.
{"formula": "SrCo4Ge6", "space_group": "I-42m", "property": "electric field gradients and quadrupole couplings", "method": {"name": "r²SCAN", "program": "dft", "known_error": "In our tests on 74 crystals, 83 quadrupole couplings of various elements lay typically 10% from the measured ones, and within 25% four times in five, though small ones can be far off."}, "notes": ["The gradients are for atoms at rest. Vzz is the tensor's principal value of largest size. A coupling is the size of eQVzz/h, for the isotope's tabulated quadrupole moment Q (Stone, IAEA, INDC(NDS)-0833, 2021). A site's number counts its element's sites in the structure's order.", "The remaining notes are on the crystal's structure and ground state.", "r²SCAN puts the magnetic metals Cr, Fe and Co too low in energy beside many of their compounds, so one that has been made can seem unstable, most of all where that element is among its competing phases."], "caution": "Some of these results are doubtful; see the notes after them.", "structure": {"cell": {"a": 6.316, "c": 8.53}, "sites": [["Sr", "2a", 0, 0, 0], ["Co", "8i", 0.1666, 0.1666, 0.4119], ["Ge", "4c", 0, 0.5, 0], ["Ge", "8i", 0.1822, 0.1822, 0.6948]], "relaxed_in": "r²SCAN", "starting_structure": "a calculated one from the Open Quantum Materials Database"}, "values": {"sites": {"Sr": {"Vzz_1e21_V_per_m2": 7.68, "asymmetry": 0.0, "isotope": "87Sr", "quadrupole_coupling_size_MHz": 56.7, "highest_NQR_line_MHz": 9.44}, "Co": {"Vzz_1e21_V_per_m2": -3.6, "asymmetry": 0.97, "isotope": "59Co", "quadrupole_coupling_size_MHz": 36.6, "highest_NQR_line_MHz": 7.05}, "Ge1": {"Vzz_1e21_V_per_m2": 15.6, "asymmetry": 0.1, "isotope": "73Ge", "quadrupole_coupling_size_MHz": 73.8, "highest_NQR_line_MHz": 12.3}, "Ge2": {"Vzz_1e21_V_per_m2": -16.9, "asymmetry": 0.29, "isotope": "73Ge", "quadrupole_coupling_size_MHz": 80.1, "highest_NQR_line_MHz": 13.3}}}, "ground_state": {"method": "r²SCAN", "program": "dft", "energy_above_hull_meV_per_atom": 55, "magnetic_order": "none"}, "notes_on_the_results": {"notes": ["By Löwdin's projections, Co's d orbitals hold 8.02 electrons, and dxy + dx²−y² − (dxz + dyz)/2 − dz² is −0.12, with z along the axis of Vzz. These counts move charge from anions to cations, so they compare only between sites with like neighbours, and to about 0.03 electron. A positive imbalance makes Vzz more positive, but uneven p orbitals, which aren't counted, often outweigh it.", "At Sr, Ge1 and Ge2, a coarser mesh of k-points may change the gradient by up to a quarter, or by 0.04 × 10²¹ V/m² where it is small.", "Where the asymmetry is near 1, Vzz's sign and axis say little."]}, "run_times": {"this_property": ["r²SCAN single point with electric field gradients (11 atoms, 1,152 k-points): 20 s on 16 vCPUs (AMD EPYC).", "r²SCAN single point with electric field gradients (11 atoms, 8×8×8 k-mesh): 40 s on 4 vCPUs (AMD EPYC).", "r²SCAN single point (11 atoms, 8×8×8 k-mesh): 53 s on 4 vCPUs (AMD EPYC).", "Together these used 12 vCPU-minutes."]}}